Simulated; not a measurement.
{"formula": "Ca3Ga2P4", "space_group": "C2/c", "property": "point defect", "of": {"defect": "Li on Ca's site", "site": ["Ca", "8f", 0.1215, 0.3728, 0.9759]}, "method": {"name": "r²SCAN supercell at one k-point, searched from several starting structures in PBEsol, corrected for its size, and set against HSE06's band edges", "program": "VASP 6.6.1, with our DFT code for the band edges and the permittivity, and pydefect 0.10.1 for the correction", "known_error": "Twenty-four acceptors' levels were 0.26 eV from measured ones on average, and mostly too deep; formation energies were 0.5 eV off for Schottky and Frenkel pairs, nearly all in halides, and a like calculation of neutral oxygen vacancies was 0.8 eV off."}, "notes": ["Only the nearest neighbours are listed, so longer bonds may be left out.", "The remaining notes are on the crystal's structure and ground state.", "The gap in r²SCAN is typically 20 to 30% too narrow, by our tests."], "caution": "Some of these results are doubtful; see the notes after them.", "values": {"host_band_gap_eV": 1.69, "stable_charges": [0, -1], "transition_levels": [{"charges": "0/-1", "above_valence_band_eV": 0.01, "below_conduction_band_eV": 1.67, "kind": "shallow acceptor"}], "formation_energy_with_fermi_level_at_valence_band_top_eV": {"0": 1.05, "-1": 1.07}, "formation_energy_with_fermi_level_in_mid_gap_eV": 0.23, "growth_for_these_energies": {"favours_the_defect": "most", "chemical_potentials_from_elements_at_0_K_eV": {"Li": -0.95, "Ca": -2.05}, "in_equilibrium_with": ["solid GaP from the Materials Project", "solid Ca₅Ga₂P₆ (structure by analogy)", "solid Li₃GaP₂ from our own calculations"]}}, "structure": {"cell": {"a": 12.619, "b": 9.851, "c": 6.454, "beta": 91.02}, "sites": [["Ca", "4e", 0, 0.1004, 0.25], ["Ca", "8f", 0.1215, 0.3728, 0.9759], ["Ga", "8f", 0.2026, 0.1213, 0.5918], ["P", "8f", 0.1141, 0.3279, 0.4785], ["P", "8f", 0.1539, 0.088, 0.9382]], "relaxed_in": "r²SCAN", "starting_structure": "a calculated one from the Materials Project"}, "ground_state": {"method": "r²SCAN", "program": "our DFT code", "energy_above_hull_meV_per_atom": 0, "magnetic_order": "none"}, "notes_on_the_results": {"notes": ["Charges from +1 to −1 were calculated, in a supercell of 54 atoms whose images lie 9.9 Å apart. There, at one mean-value k-point, away from Γ, VASP relaxed eight defect structures with PBEsol, and then, with r²SCAN, the best at each charge that the defect held. A relaxation stops, often at its first step in the second functional, once it is predicted to gain under 4 meV more in the first or 8 meV in the second, and that gain is counted. One that runs out of steps may have up to 50 meV left. The size correction (after Kumagai and Oba) uses a static permittivity of 15 to 24 by axis. Of two sites it is on the one that is lowest at a charge of −1, by 0.03 eV in PBEsol. Its other charges were started only there, and on another site its levels may differ.", "Aligned by the mean electrostatic potential, HSE06's valence-band top lies 0.22 eV below r²SCAN's, and its conduction-band bottom 0.15 eV above r²SCAN's, whose gap is 1.31 eV with the supercell's settings. Unless it is said below, a deep level stays put while those edges move, so its depth changes by that edge's shift.", "The level (0/−1) is shallow: no deeper state of its hole was found by a search that began in PBEsol, and a hydrogen-like model with a calculated band mass of 0.35 free-electron masses binds it by roughly 0.014 eV.", "At a charge of −1, it has 5 P at 2.65 to 3.31 Å and 1 Ga at 3.27 Å, where Ca had 6 P at 2.85 to 3.28 Å and 1 Ga at 3.34 Å (of which 1 P is now 3.51 Å away).", "With the Fermi level at the valence-band top, the formation energy is 1.94 eV at a charge of +1. By these runs that charge is never stable, and in a larger cell the defect may not keep it.", "With the Fermi level less than 0.62 eV below the conduction-band bottom its energy is below zero, so it would form until it had pushed the Fermi level back."]}, "run_times": {"this_property": ["Our DFT code, r²SCAN single point (18 atoms, 24 k-points): 9 s on 4 vCPUs (AMD EPYC).", "Our DFT code, HSE06 single point with band energies (18 atoms, 50 k-points, bands at 3 k-points): 3.1 min on 32 vCPUs (AMD EPYC).", "Our DFT code, r²SCAN single point with band energies (18 atoms, 50 k-points, bands at 4 k-points): 15 s on 4 vCPUs (AMD EPYC).", "Our DFT code, r²SCAN DFPT Γ-point phonons, permittivity and Born charges with their ground state (18 atoms, 72 k-points, further k-points of its own for the field's response): 3.2 min on 16 vCPUs (AMD EPYC).", "pydefect, finite-size charge corrections, 7 runs: 2 s each on 4 vCPUs (Intel Xeon), summing to 14 s.", "Its runs, timed or not, include those on the perfect crystal, and any on an element, but not those behind its hull of competing phases."]}}